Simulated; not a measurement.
{"formula": "PbSnCl6", "space_group": "R-3", "property": "spin–orbit splittings at the band edges", "method": {"name": "r²SCAN with spin–orbit coupling", "program": "dft", "known_error": "In our tests on 11 semiconductors with no atom heavier than tellurium, r²SCAN's split-off energies were typically 5% under the measured ones (in Carrier and Wei, arXiv:cond-mat/0403409), while its gaps are usually too narrow, and its spin splittings have had only one test against measurement (Sakano et al., arXiv:1205.3005)."}, "notes": ["The bands, and so the gap, were made self-consistent with spin–orbit coupling, with no atom moved.", "The crystal has an inversion, which with time reversal keeps every level twofold, so no band's spins are split.", "Coordinates of k are in the reciprocal axes of the conventional cell.", "The remaining notes are on the crystal's structure and ground state.", "Without spin–orbit coupling, the gap in r²SCAN+rVV10 of a halide of Tl or Pb is typically about 10% too narrow."], "values": {"r²SCAN_gap_without_the_coupling_eV": 2.87, "r²SCAN_gap_with_the_coupling_eV": 2.78, "valence_top_at": "near k = (0.14, 0.16, 0.28)", "conduction_bottom_at": "zone-boundary point k = (0.5, 0, 0.5)", "valence_spin_splitting_meV": 0, "valence_spin_splitting_coefficient_α_eV_Å": 0, "conduction_spin_splitting_meV": 0, "conduction_spin_splitting_coefficient_α_eV_Å": 0}, "structure": {"cell": {"a": 6.459, "c": 18.052}, "sites": [["Pb", "3a", 0, 0, 0], ["Sn", "3b", 0, 0, 0.5], ["Cl", "18f", 0.004, 0.3768, 0.0893]], "relaxed_in": "r²SCAN+rVV10", "starting_structure": "a calculated one from the Alexandria database"}, "ground_state": {"method": "r²SCAN+rVV10", "program": "dft", "energy_above_hull_meV_per_atom": 11, "magnetic_order": "none"}, "notes_on_the_results": {"notes": ["Without the coupling, neither edge is a threefold level that lies clear of the other bands, so no split-off energy is given."]}, "run_times": {"this_property": ["r²SCAN single point, 2 runs (8 atoms): 6 s (50 k-points) and 6 s (200 k-points) on 4 vCPUs (Intel Xeon).", "r²SCAN single point with band energies, 4 runs (8 atoms, 50 k-points): from 7 s (bands at 46 k-points) to 14 s (bands at 69 k-points) on 4 vCPUs (Intel Xeon), summing to 36 s.", "r²SCAN+SOC single point with band energies (8 atoms, 50 k-points, with a search for the band edges over many further k-points): 8 s on 16 vCPUs (Intel Xeon).", "Together these used 5.3 vCPU-minutes."]}}